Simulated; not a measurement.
{"step": "SiOH* → OH* + Si*", "face": "hexagonal MoSi₂(10-11)", "about": "Part of a network of reactions for the thermal atomic layer deposition of MoSi2 on itself. The slab was cut from the crystal at rev-vdW-DF2's lattice (a = 4.612, c = 6.600 Å), and is 6.8 Å thick, with its lowest 45% of atoms held and Si outermost. In rev-vdW-DF2 it had the lowest surface energy, by only 0.7%, of 24 endings of 6 low-index faces that aren't polar, each in its smallest cell, at chemical potentials midway between those of the film's equilibria with its two neighbouring solids. In rev-vdW-DF2's tests of this slab with Cl, CO and an adatom, a finer k-mesh than the energies' moved an energy of adsorption by up to 0.02 eV (1.5%), a wider cell (where the site was the same) by 0.02 eV (1.3%), and more held layers by 0.03 eV (2.0%), where the percentages are of those energies' mean size. The solid MoSi2 of a cycle's reactions is the usual form, against which this one's static energy is +0.028 eV an atom in rev-vdW-DF2. The film is taken to be this form of the crystal, though it may grow in another, or be amorphous.", "method": "Plane-wave PAW DFT in our DFT code. rev-vdW-DF2 made the structures and vibrations, from starts that learned potentials proposed, and r²SCAN+rVV10, optB88-vdW and RPBE are single points on those structures. optB88-vdW is close kin to rev-vdW-DF2, so their agreement shows little, and RPBE has no dispersion, so it binds large fragments too weakly. A star marks what is adsorbed. Each fragment is alone in its cell on a clean face, where a film that grows is crowded and rough. Energies are electronic, with no zero-point energy unless they say so. The slab is Mo18Si42, with its lowest 27 atoms held, in a cell of 1.07 nm² by 22.5 Å, with a dipole correction. Its k-mesh is 2×2 shifted for structures and 3×3 for energies, which are extrapolated from a Gaussian smearing of 0.2 eV. Each energy had a search for lower electronic states. rev-vdW-DF2's also tested for a magnet, and the other methods have spin only where it found one. Wavenumbers are with the slab held still, so by the reduced mass the stretch of a bond to one of its atoms is too low, by up to about half where that atom is much the lighter. Reactants and products are each at their lowest found, and apart, from runs that aren't among those timed here. Atoms count as bonded within 1.22 times the sum of their covalent radii plus 0.1 Å, and hollows of different stacking aren't told apart.", "search": "The learned potential PET-MAD began 18 scans and 40 guesses with the bonds half made, and refined the lowest, which it also tried at 24 other places. Another learned potential climbed from 32 copies of the lowest tops. DFT tried 4 of the lowest paths, and a lower one may exist. Moves between sites and conformers are taken to be faster than the step. One calculator jumped between all these structures, which is the likely cause of any warning on its trajectory's energy.", "known_errors": ["Against 15 barriers of small molecules on Ru, Rh, Ir and NiAl, derived from measurements (three are those of functionals that match molecular beams, one of them RPBE), the mean absolute error was 0.41 eV (46% of the mean size) in rev-vdW-DF2, 0.50 (55%) in r²SCAN+rVV10, 0.35 (39%) in optB88-vdW and 0.16 (18%) in RPBE. On average rev-vdW-DF2 put the 7 from the gas 0.56 eV (77%) too low, the 5 splittings on the surface 0.29 eV (31%) too low and the 3 recombinations 0.28 eV (22%) too high. In rev-vdW-DF2, 29 differences between them of over 0.2 eV (0.87 on average) were 58% off, and 86% had the right sign. So rev-vdW-DF2 missed our pass mark (0.2 eV and 25%, with differences under 50% off and 85% right in sign). RPBE met it. Trends between faces are barely tested. No measured case had a halogen, a precursor or a large ligand, or was on Mo or a silicide.", "A random 162 steps were searched again on PET-MAD alone, about three times as hard and from another seed. In rev-vdW-DF2 its top was over 0.1 eV lower (about 14% of a typical barrier) in 24, and that much higher in 11. Only 10 of the lower ones were converged saddles that lead to the products, and those were at most 0.5 eV lower.", "As a test of the program alone, VASP made r²SCAN+rVV10 single points on the same structures for 1099 steps of smaller fragments without spin. Its barriers differed from our DFT code's by a mean 0.004 eV (0.6% of their mean size), and by at most 0.03."], "outcome": "The top is a saddle that was converged on DFT's forces, with a negative curvature along its mode. DFT relaxations from its two sides gave the structures before and after it. Those could stop at 0.05 eV/Å, so either may be a shelf and no true minimum.", "top_above_the_reactants_eV": {"rev-vdW-DF2": 0.84, "r²SCAN+rVV10": 0.99, "optB88-vdW": 0.86, "RPBE": 0.97, "range": "0.15 eV, 16% of their mean size (0.15 eV without RPBE)"}, "reaction_energy_eV": {"rev-vdW-DF2": -0.12, "r²SCAN+rVV10": -0.22, "optB88-vdW": -0.16, "RPBE": 0.04, "range": "0.26 eV, 193% of their mean size (0.10 eV without RPBE)", "signs": "differ, but only by RPBE's"}, "rates": {"about": "By transition-state theory, at kT/h over the highest in free energy of the top and the two sides, with no tunnelling, diffusion or count of equivalent paths. Where two fragments meet, a constant is per site, and is to be multiplied by both coverages. The adsorbate's atoms vibrate harmonically on a rigid slab, with imaginary modes and those under 50 cm⁻¹ raised to that, which understates the entropy of what is loosely bound.", "°C": [200, 300, 400], "forward": {"rev-vdW-DF2_zero_point_change_to_the_top_eV": -0.01, "rev-vdW-DF2_prefactor_over_the_top_at_300_°C_per_s": "1.5e+12", "log10_rate_constant_per_s": {"rev-vdW-DF2": [3.3, 4.9, 6.0], "r²SCAN+rVV10": [1.7, 3.6, 4.8], "optB88-vdW": [3.1, 4.7, 5.8], "RPBE": [2.0, 3.8, 5.0], "range": [1.6, 1.3, 1.2], "range_without_RPBE": [1.6, 1.3, 1.2]}}, "backward": {"rev-vdW-DF2_zero_point_change_to_the_top_eV": -0.02, "rev-vdW-DF2_prefactor_over_the_top_at_300_°C_per_s": "7.2e+12", "log10_rate_constant_per_s": {"rev-vdW-DF2": [2.7, 4.5, 5.8], "r²SCAN+rVV10": [0.1, 2.4, 3.9], "optB88-vdW": [2.2, 4.1, 5.4], "RPBE": [3.1, 4.8, 6.0], "range": [3.0, 2.4, 2.1], "range_without_RPBE": [2.6, 2.1, 1.9]}}}, "in_rev-vdW-DF2": {"apart": {"SiOH*": "Si to 2 Mo and 3 Si", "OH*": "O to 1 Mo and 1 Si", "Si*": "Si to 1 Mo and 4 Si"}, "along_the_path": {"before": {"eV_against_the_top_on_the_structures_mesh": -0.84, "parting_O1–Si3_Å": 1.65, "bonded": "Si to 2 Mo and 3 Si"}, "top": {"eV_against_the_top_on_the_structures_mesh": 0.0, "parting_O1–Si3_Å": 2.01, "bonded": "O to 1 Si; Si to 2 Mo and 3 Si"}, "after": {"eV_against_the_top_on_the_structures_mesh": -0.34, "parting_O1–Si3_Å": 3.3, "bonded": "O to 1 Si; Si to 2 Mo and 2 Si"}}, "at_the_top": {"bonds_to_the_slab_Å": {"O1–Si(s)": [1.9], "Si3–Si(s)": [2.52, 2.68, 2.68], "Si3–Mo(s)": [2.54, 2.65]}, "own_bonds_Å": {"O1–H2": 0.98, "O1–Si3": 2.01}, "bader_charge_e": -0.49, "bader_charges_e": {"O1": -1.38, "H2": 0.56, "Si3": 0.34}, "work_function_eV": {"clean": 5.07, "with_it": 4.75}, "d_band_centre_of_the_bonded_atoms_when_clean_eV": -0.19, "largest_move_of_a_slab_atom_Å": 0.2, "wavenumbers_cm-1": "89i 175 211 216 231 420 623 881 3534", "structure_Å": "O1 0.00 0.00 1.29; H2 -0.32 0.80 1.76; Si3 -1.55 -0.98 0.46; Si(s) 0.54 0.40 -0.49; Mo(s) -0.41 -1.76 -1.67; Mo(s) -1.89 1.04 -1.23; Si(s) -2.58 -3.09 -0.47; Si(s) -4.11 -0.32 0.01"}}, "run_times": ["a search for a fragment's poses with the learned potential PET-MAD (63 atoms): 177 s on 16 vCPUs (AMD EPYC).", "a search for a step's saddles with the learned potential PET-MAD (63 atoms): 361 s on 16 vCPUs (Intel Xeon).", "rev-vdW-DF2 search for a saddle and its ends in our DFT code, with the learned potential PET-MAD choosing the steps, 2 runs (63 atoms): 267 to 1,062 s each on 16 vCPUs (AMD EPYC, Intel Xeon).", "rev-vdW-DF2 relaxation of a slab in our DFT code (60 atoms): 35 s on 16 vCPUs (Intel Xeon).", "rev-vdW-DF2 single point on a slab in our DFT code, with a search for lower electronic states, 3 runs (60 to 63 atoms): 17 to 278 s each on 16 vCPUs (AMD EPYC, Intel Xeon).", "r²SCAN+rVV10 single point on a slab in our DFT code, with a search for lower electronic states, 2 runs (60 to 63 atoms): 58 to 61 s each on 16 vCPUs (AMD EPYC).", "optB88-vdW single point on a slab in our DFT code, with a search for lower electronic states, 2 runs (60 to 63 atoms): 23 to 101 s each on 16 vCPUs (AMD EPYC, Intel Xeon).", "RPBE single point on a slab in our DFT code, with a search for lower electronic states, 2 runs (60 to 63 atoms): 34 s each on 16 vCPUs (Intel Xeon).", "searches for saddles and their ends with a learned potential, and not DFT (63 atoms): 22 s on one shared H100.", "rev-vdW-DF2 force constants of an adsorbate by finite differences in our DFT code (63 atoms): 100 s on 16 vCPUs (AMD EPYC)."]}